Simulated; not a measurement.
{"material": "LaIr₅ on CdTe(110)", "family": "metallic compounds on III–V and II–VI semiconductors", "design": {"semiconductor": "CdTe", "face": "(110)", "contact": "LaIr5"}, "name": "LaIr₅ on CdTe(110)", "semiconductor": "CdTe", "semiconductor_face": "(110)", "contact": "LaIr5", "contact_structure": "relaxed from COD 1523280", "contact_space_group": "P6/mmm", "spin": "none, so any magnetic order is left out", "terminating_element": null, "segregated_element": null, "method": "Periodic cells of alternating semiconductor and contact, each with two interfaces and its own orientation of the contact, which takes the strain. The learned potential PET-MAD chose each cell's endings and arrangement. Our DFT code then relaxed all but the semiconductor's middle in r²SCAN (PAW, 480 eV). A barrier joins r²SCAN's Fermi level to the bulk's HSE06 band edges through the electrostatic potential in that middle, with spin–orbit coupling in the valence edge. It and the interface energy are means of the cell's two interfaces. The interface energy is against the bulk semiconductor and the strained contact, whose strain energy is the learned potential's, at the chemical potentials given, and against the pure element for any added atoms. A relaxation has settled once its forces are under 0.12 eV/Å and the next step promises under 0.03 eV, or once they are under 0.35 eV/Å and two steps have gained under 0.03 eV.", "check_against_measurements": {"summary": "This method failed its comparison with measurements on such contacts. Against 47 published barriers of cleanly laid contacts on III–V crystals, nearly all pure metals and two on an antimony-covered face, it was 0.30 eV off (root mean square), and 0.19 eV too low on average. The difference between two contacts on one crystal was 0.22 eV off, which is worse than the 0.17 eV of predicting none, though the difference between two semiconductors under one metal did beat that. These compounds, the ordered alloys and interface energies are unchecked. So these values are this method's, and aren't known to be a real contact's.", "properties": {}}, "notes": ["every interface is clean and at 0 K; the search lets the outer 3 to 4 Å of each crystal mix, which for a reactive metal can take up most or all of the contact, as that may be only 11 Å thick", "the search is short and can miss the lowest arrangement, and the barriers have no image lowering or band bending", "the k-mesh is shifted to leave out the zone's centre, so states at a band's very edge aren't sampled; a negative barrier means that the Fermi level lies in the band, and its size is rough", "VASP supplied the band edges' small steps from the k-mesh to the true extrema, and the spin–orbit shift", "the comparison with measurements above has no II–VI crystal; in a separate one, electron barriers on ZnS, ZnTe and CdTe were nearly 0.4 eV too low"], "caution": "Some of these results are doubtful; see the notes after them.", "electron_barrier_eV": -0.08, "hole_barrier_eV": 1.32, "hse06_band_gap_eV": 1.24, "interface_energy_J_per_m2": -0.93, "values_are": "means over the cells", "cells_without_a_result": 0, "barrier_standard_error_eV": 0.18, "barrier_standard_error_is": "from the difference between a cell's two interfaces", "chemical_potentials_against_the_elements_eV": {"Cd": -0.57, "Te": -0.57, "La": -0.94, "Ir": -0.19}, "cells": [{"contact_face": "(10-10)", "contact_strains_percent": [6.1, -6.6], "area_angstrom2": 91.3, "formula": "Cd36Ir63La20Te36", "electron_barrier_eV": -0.08, "hole_barrier_eV": 1.32, "interface_energy_J_per_m2": -0.93, "rough_electron_barriers_at_the_semiconductors_upper_and_lower_faces_from_the_field_in_its_middle_eV": [-0.26, 0.1], "depth_of_the_deepest_atom_whose_bonding_differs_from_the_bulks_angstrom": 4.4, "k_mesh": [4, 2, 1], "largest_force_eV_per_angstrom": 0.063, "relaxation_settled": true, "thickest_mixed_layer_angstrom": 2.9, "contact_atoms": 83, "contact_atoms_over_3.6_angstrom_from_the_semiconductors": 60, "structure_from_the_learned_potential": {"lattice_angstrom": [[4.639, 6.561, 0.0], [-9.278, 6.561, 0.0], [-4.915, 2.779, 44.461]], "species": ["Ir", "Ir", "Ir", "Ir", "Ir", "Ir", "Ir", "Ir", "Ir", "Ir", "Ir", "Ir", "Ir", "Ir", "Ir", "Ir", "La", "La", "La", "La", "Ir", "Ir", "Ir", "Te", "Cd", "Cd", "Te", "Cd", "Te", "Cd", "La", "La", "Cd", "Cd", "Te", "Te", "Te", "Te", "Te", "Te", "Cd", "Cd", "Cd", "Te", "Te", "Te", "Cd", "Cd", "Cd", "Te", "Te", "Te", "Cd", "Cd", "Cd", "Te", "Te", "Te", "Cd", "Cd", "Cd", "Te", "Te", "Te", "Cd", "Cd", "Cd", "Te", "Te", "Te", "Cd", "Cd", "Cd", "Te", "Te", "Te", "Cd", "Cd", "Cd", "Cd", "Cd", "Cd", "Te", "Te", "Te", "Te", "Cd", "Cd", "Te", "Te", "La", "Te", "Cd", "Te", "Cd", "Te", "La", "Cd", "Cd", "Ir", "Ir", "Ir", "La", "Ir", "La", "La", "La", "Ir", "Ir", "Ir", "Ir", "Ir", "Ir", "Ir", "Ir", "Ir", "Ir", "Ir", "Ir", "Ir", "Ir", "Ir", "Ir", "La", "La", "La", "La", "Ir", "Ir", "Ir", "Ir", "Ir", "Ir", "Ir", "Ir", "Ir", "Ir", "Ir", "Ir", "Ir", "Ir", "Ir", "Ir", "Ir", "Ir", "Ir", "Ir", "La", "La", "La", "La", "Ir", "Ir", "Ir", "Ir"], "cartesian_positions_angstrom": [[1.697, 3.634, -16.889], [-4.738, 13.09, -16.645], [-0.143, 9.844, -17.007], [-3.038, 6.933, -16.6], [-5.354, 5.799, -16.308], [-0.466, 7.346, -16.154], [-7.145, 7.712, -16.189], [2.002, 6.174, -16.198], [-2.513, 4.474, -16.123], [-2.553, 9.43, -16.006], [-0.588, 2.444, -16.04], [-5.106, 10.592, -15.994], [-0.084, 4.873, -15.42], [1.556, 8.649, -15.393], [-4.75, 8.125, -15.22], [-3.01, 11.913, -15.161], [-4.865, 4.234, -14.049], [1.96, 3.24, -14.021], [-2.036, 7.092, -13.771], [3.751, 6.814, -13.795], [-1.598, 3.48, -13.805], [0.884, 6.669, -13.774], [-3.825, 9.996, -13.561], [-5.221, 7.715, -12.608], [-7.457, 5.706, -12.299], [1.01, 8.651, -11.896], [-2.47, 4.85, -11.604], [-1.716, 9.655, -11.528], [1.522, 5.276, -11.502], [-0.229, 2.773, -11.523], [-4.862, 10.222, -10.657], [-4.864, 5.942, -9.863], [-8.901, 6.868, -10.073], [0.124, 6.594, -9.206], [-2.172, 1.689, -9.266], [-2.472, 8.089, -9.212], [-6.761, 8.33, -8.963], [-4.672, 4.832, -6.916], [-4.583, 11.682, -7.268], [-0.01, 4.938, -6.956], [-2.453, 9.854, -6.896], [-6.845, 10.069, -6.731], [-2.311, 3.264, -6.938], [-2.32, 8.201, -4.639], [-6.959, 8.201, -4.639], [-2.32, 1.64, -4.639], [-4.639, 6.561, -4.639], [-9.278, 6.561, -4.639], [0.0, 6.561, -4.639], [-4.639, 4.92, -2.32], [-4.639, 11.481, -2.32], [0.0, 4.92, -2.32], [-2.32, 9.841, -2.32], [-6.959, 9.841, -2.32], [-2.32, 3.28, -2.32], [-2.32, 8.201, 0.0], [-6.959, 8.201, 0.0], [-2.32, 1.64, 0.0], [-4.639, 6.561, 0.0], [-9.278, 6.561, 0.0], [0.0, 6.561, 0.0], [-4.639, 4.92, 2.32], [-4.639, 11.481, 2.32], [0.0, 4.92, 2.32], [-2.32, 9.841, 2.32], [-6.959, 9.841, 2.32], [-2.32, 3.28, 2.32], [-2.32, 8.201, 4.639], [-6.959, 8.201, 4.639], [-2.32, 1.64, 4.639], [-4.639, 6.561, 4.639], [-9.278, 6.561, 4.639], [0.0, 6.561, 4.639], [-4.641, 4.914, 7.001], [-4.653, 11.298, 6.8], [-0.002, 5.013, 7.026], [-2.254, 9.741, 6.995], [-7.075, 9.82, 6.933], [-2.288, 3.322, 6.921], [0.044, -0.061, 8.871], [0.086, 6.683, 9.336], [-4.642, 6.533, 9.307], [-2.333, 8.226, 9.413], [-6.976, 8.189, 9.276], [-2.217, 1.774, 9.363], [-5.07, 11.634, 11.361], [-2.66, 10.176, 11.457], [-2.526, 3.724, 11.501], [0.082, 4.88, 11.535], [-4.869, 5.156, 11.855], [0.402, 1.598, 11.83], [-1.889, 2.14, 13.932], [-0.22, 6.087, 14.041], [-3.354, 9.088, 14.11], [-5.468, 11.548, 14.238], [-7.431, 6.996, 14.42], [-0.206, 9.656, 14.61], [-3.186, 6.253, 14.795], [1.372, 3.334, 15.072], [-1.074, 7.245, 16.281], [-4.287, 4.667, 16.67], [3.025, 4.587, 16.75], [1.812, 7.14, 16.741], [0.557, 1.113, 16.742], [-5.393, 8.174, 16.688], [-1.201, 4.219, 16.82], [-2.841, 11.211, 16.817], [-0.425, 9.198, 18.077], [-3.11, 6.494, 18.11], [1.388, 3.088, 18.244], [-4.885, 12.504, 18.502], [-0.799, 1.816, 18.959], [-3.023, 3.985, 19.117], [-0.712, 6.656, 18.926], [-7.364, 7.229, 19.012], [-5.417, 10.102, 19.105], [-5.401, 5.18, 19.046], [-2.752, 8.986, 18.986], [1.91, 5.43, 19.221], [1.362, 8.031, 19.561], [-4.854, 7.628, 19.546], [-0.385, 4.266, 19.73], [-3.187, 11.341, 20.012], [-2.85, 6.16, 21.401], [1.885, 2.79, 21.321], [-0.732, 9.586, 21.327], [3.808, 6.37, 21.535], [0.465, 6.307, 21.317], [-4.18, 9.28, 21.385], [-1.902, 2.927, 21.333], [-6.258, 6.419, 21.349], [-0.348, 4.356, 22.89], [-5.027, 7.69, 23.189], [1.376, 8.051, 23.012], [-3.079, 11.248, 22.611], [-0.825, 6.78, 23.695], [-5.304, 10.29, 23.71], [-2.807, 4.001, 23.687], [-7.569, 7.084, 23.685], [-2.816, 8.917, 23.734], [1.833, 5.604, 23.686], [-5.431, 5.189, 23.716], [-0.801, 1.887, 23.687], [-3.247, 6.433, 24.537], [1.438, 3.107, 24.219], [-0.351, 9.283, 24.341], [4.119, 6.12, 24.823], [-5.491, 8.021, 26.035], [-0.755, 4.609, 25.997], [-2.771, 11.053, 25.949], [1.683, 7.718, 26.038], [-1.69, 7.912, 26.072], [2.62, 4.438, 26.066], [-4.164, 4.492, 26.043], [0.651, 1.483, 26.017]]}, "structure_relaxed_in_r2scan": {"lattice_angstrom": [[4.639, 6.561, 0.0], [-9.278, 6.561, 0.0], [-4.829, 2.722, 44.638]], "species": ["Ir", "Ir", "Ir", "Ir", "Ir", "Ir", "Ir", "Ir", "Ir", "Ir", "Ir", "Ir", "Ir", "Ir", "Ir", "Ir", "La", "La", "La", "La", "Ir", "Ir", "Ir", "Te", "Cd", "Cd", "Te", "Cd", "Te", "Cd", "La", "La", "Cd", "Cd", "Te", "Te", "Te", "Te", "Te", "Te", "Cd", "Cd", "Cd", "Te", "Te", "Te", "Cd", "Cd", "Cd", "Te", "Te", "Te", "Cd", "Cd", "Cd", "Te", "Te", "Te", "Cd", "Cd", "Cd", "Te", "Te", "Te", "Cd", "Cd", "Cd", "Te", "Te", "Te", "Cd", "Cd", "Cd", "Te", "Te", "Te", "Cd", "Cd", "Cd", "Cd", "Cd", "Cd", "Te", "Te", "Te", "Te", "Cd", "Cd", "Te", "Te", "La", "Te", "Cd", "Te", "Cd", "Te", "La", "Cd", "Cd", "Ir", "Ir", "Ir", "La", "Ir", "La", "La", "La", "Ir", "Ir", "Ir", "Ir", "Ir", "Ir", "Ir", "Ir", "Ir", "Ir", "Ir", "Ir", "Ir", "Ir", "Ir", "Ir", "La", "La", "La", "La", "Ir", "Ir", "Ir", "Ir", "Ir", "Ir", "Ir", "Ir", "Ir", "Ir", "Ir", "Ir", "Ir", "Ir", "Ir", "Ir", "Ir", "Ir", "Ir", "Ir", "La", "La", "La", "La", "Ir", "Ir", "Ir", "Ir"], "cartesian_positions_angstrom": [[1.641, 3.658, -16.892], [-4.715, 13.089, -16.853], [-0.108, 9.854, -17.062], [-3.067, 7.003, -16.698], [-5.332, 5.864, -16.412], [-0.473, 7.334, -16.275], [-7.156, 7.709, -16.327], [2.035, 6.162, -16.302], [-2.531, 4.55, -16.174], [-2.562, 9.466, -16.192], [-0.59, 2.449, -16.156], [-5.112, 10.622, -16.198], [-0.08, 4.878, -15.452], [1.547, 8.667, -15.523], [-4.735, 8.19, -15.223], [-3.054, 11.928, -15.222], [-4.904, 4.281, -14.112], [2.03, 3.24, -14.074], [-2.028, 7.13, -13.817], [3.837, 6.838, -13.921], [-1.644, 3.474, -13.89], [0.906, 6.726, -13.9], [-3.811, 10.03, -13.652], [-5.235, 7.661, -12.632], [-7.401, 5.688, -12.33], [1.004, 8.65, -11.946], [-2.454, 4.85, -11.669], [-1.712, 9.652, -11.546], [1.55, 5.347, -11.63], [-0.221, 2.789, -11.62], [-4.864, 10.211, -10.762], [-4.84, 5.933, -9.87], [-8.937, 6.896, -10.233], [0.144, 6.582, -9.247], [-2.188, 1.686, -9.24], [-2.445, 8.065, -9.201], [-6.762, 8.312, -8.986], [-4.693, 4.835, -6.886], [-4.585, 11.694, -7.217], [-0.002, 4.933, -6.949], [-2.484, 9.85, -6.921], [-6.825, 10.054, -6.775], [-2.324, 3.286, -6.956], [-2.32, 8.201, -4.639], [-6.959, 8.201, -4.639], [-2.32, 1.64, -4.639], [-4.639, 6.561, -4.639], [-9.278, 6.561, -4.639], [0.0, 6.561, -4.639], [-4.639, 4.92, -2.32], [-4.639, 11.481, -2.32], [0.0, 4.92, -2.32], [-2.32, 9.841, -2.32], [-6.959, 9.841, -2.32], [-2.32, 3.28, -2.32], [-2.32, 8.201, 0.0], [-6.959, 8.201, 0.0], [-2.32, 1.64, 0.0], [-4.639, 6.561, 0.0], [-9.278, 6.561, 0.0], [0.0, 6.561, 0.0], [-4.639, 4.92, 2.32], [-4.639, 11.481, 2.32], [0.0, 4.92, 2.32], [-2.32, 9.841, 2.32], [-6.959, 9.841, 2.32], [-2.32, 3.28, 2.32], [-2.32, 8.201, 4.639], [-6.959, 8.201, 4.639], [-2.32, 1.64, 4.639], [-4.639, 6.561, 4.639], [-9.278, 6.561, 4.639], [0.0, 6.561, 4.639], [-4.704, 4.935, 6.984], [-4.689, 11.358, 6.839], [-0.049, 4.982, 6.986], [-2.319, 9.762, 7.009], [-7.086, 9.818, 6.97], [-2.364, 3.33, 6.923], [-0.022, 0.008, 8.947], [-0.016, 6.639, 9.315], [-4.757, 6.55, 9.321], [-2.416, 8.206, 9.379], [-7.045, 8.254, 9.341], [-2.334, 1.743, 9.276], [-5.058, 11.665, 11.375], [-2.696, 10.133, 11.477], [-2.587, 3.65, 11.435], [-0.022, 4.878, 11.538], [-4.909, 5.108, 11.805], [0.449, 1.638, 12.075], [-2.253, 1.78, 13.666], [-0.113, 6.185, 14.049], [-3.499, 9.016, 14.058], [-5.406, 11.641, 14.32], [-7.401, 6.769, 14.445], [-0.336, 9.677, 14.617], [-3.082, 6.205, 14.886], [1.451, 3.325, 14.999], [-0.974, 7.246, 16.372], [-4.222, 4.584, 16.728], [3.024, 4.571, 16.799], [1.9, 7.255, 16.787], [0.668, 1.145, 16.706], [-5.407, 8.025, 16.703], [-1.066, 4.262, 16.777], [-2.879, 11.092, 16.873], [-0.353, 9.151, 18.162], [-3.057, 6.457, 18.122], [1.448, 3.099, 18.255], [-4.821, 12.489, 18.444], [-0.713, 1.811, 18.999], [-2.917, 3.918, 19.108], [-0.672, 6.685, 19.051], [-7.355, 7.234, 19.057], [-5.313, 10.071, 19.081], [-5.313, 5.148, 19.08], [-2.726, 8.916, 19.057], [1.968, 5.455, 19.207], [1.439, 7.998, 19.692], [-4.826, 7.572, 19.563], [-0.308, 4.257, 19.707], [-3.134, 11.337, 20.031], [-2.783, 6.11, 21.387], [1.941, 2.805, 21.362], [-0.679, 9.53, 21.38], [3.893, 6.333, 21.548], [0.562, 6.164, 21.379], [-4.136, 9.275, 21.382], [-1.785, 2.94, 21.365], [-6.219, 6.394, 21.391], [-0.264, 4.308, 23.004], [-4.961, 7.67, 23.182], [1.422, 8.041, 23.014], [-3.003, 11.2, 22.612], [-0.731, 6.771, 23.735], [-5.222, 10.268, 23.777], [-2.743, 3.95, 23.73], [-7.51, 7.047, 23.756], [-2.763, 8.904, 23.792], [1.91, 5.569, 23.723], [-5.396, 5.178, 23.772], [-0.734, 1.853, 23.73], [-3.197, 6.413, 24.461], [1.486, 3.082, 24.32], [-0.269, 9.252, 24.439], [4.148, 6.119, 24.935], [-5.373, 7.929, 26.122], [-0.652, 4.635, 26.082], [-2.724, 11.01, 26.009], [1.788, 7.734, 26.079], [-1.708, 7.816, 26.107], [2.768, 4.353, 26.117], [-4.025, 4.537, 26.097], [0.69, 1.466, 26.096]]}}], "notes_on_the_results": {"notes": ["the chemical potentials given are in the middle of the range that the two crystals allow; the search could add or remove atoms at those, as if from a reservoir, and the interface energy includes what that gained; had the two crystals been their only source, with pure elements left over, the same cells would give about −0.3 J/m², or less if those elements reacted in turn", "at electron barriers under 0.12 eV the Fermi level is inside r²SCAN's own conduction band, whose electrons may hold the barrier up", "in its cell the two crystals have mixed, so the interface isn't abrupt: the barrier there is that of the mixed layer found, and not of the contact's own crystal and face, and the interface energy includes the heat of that reaction, as far as this thin cell and short search let it go", "the calculated gap is 0.2 to 0.4 eV narrower than the measured one"]}, "run_times": ["structure search with the learned potential PET-MAD, 2 runs (135 to 155 atoms): 808 to 966 s each on 16 vCPUs (AMD EPYC, Intel Xeon).", "r²SCAN relaxation in our DFT code (155 atoms): 670 s on 16 vCPUs (AMD EPYC).", "r²SCAN single point in our DFT code (155 atoms): 713 s on 60 vCPUs (Intel Xeon)."]}